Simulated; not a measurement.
{"formula": "Y3Ag4AlS8", "space_group": "C2/m", "property": "refractive index and optical absorption", "method": {"name": "r²SCAN+rVV10 by independent particles, moved to HSE06's gap, without excitons, local fields, phonons or spin–orbit coupling", "program": "dft", "known_error": "In our tests on 54 crystals with direct gaps over 1.2 eV, it missed the refractive index measured below the gap by 3% on average, while Abbe numbers were about a quarter too high, and absorption near the edge was often only half the measured."}, "notes": ["The onsets share the error of HSE06's gap. In our tests on 80 compounds of Cu or Ag, HSE06 missed the measured gap by 0.35 eV on average, and was usually too narrow.", "Coordinates of k are in the reciprocal axes of the conventional cell.", "The remaining notes are on the crystal's structure and ground state.", "r²SCAN+rVV10 puts Cu's and Ag's filled d levels too high, so such a compound's gap is typically 0.6 to 1.1 eV too narrow, and can close."], "caution": "Some of these results are doubtful; see the notes after them.", "values": {"refractive_index_at_long_wavelengths": 2.62, "electronic_permittivity": 6.85, "refractive_index_at_589_nm": 2.85, "refractive_index_at_589_nm_by_polarisation": {"along b": 2.8, "at 28° from c": 2.82, "at 11° from a": 2.92}, "birefringence_at_long_wavelengths": 0.099, "birefringence_at_589_nm": 0.119, "abbe_number": null, "onset_of_direct_absorption_at_1_per_μm_eV": 2.36, "onset_above_band_gap_eV": 0.75, "onset_of_direct_absorption_at_10_per_μm_eV": 3.15, "direct_absorption_at_589_nm_per_μm": 0.5, "efficiency_of_an_ideal_solar_cell_0.5_μm_thick_by_direct_absorption_percent": 12.0}, "structure": {"cell": {"a": 13.589, "b": 7.787, "c": 8, "beta": 128.98}, "sites": [["Ag", "2a", 0, 0, 0], ["Ag", "2b", 0, 0.5, 0], ["Ag", "4e", 0.25, 0.25, 0], ["Y", "2c", 0, 0, 0.5], ["Y", "4f", 0.25, 0.25, 0.5], ["Al", "2d", 0, 0.5, 0.5], ["S", "4i", 0.2371, 0, 0.2475], ["S", "4i", 0.2531, 0, 0.7388], ["S", "8j", 0.0051, 0.2806, 0.7173]], "relaxed_in": "r²SCAN+rVV10", "starting_structure": "a calculated one from the Alexandria database"}, "ground_state": {"method": "r²SCAN+rVV10", "program": "dft", "energy_above_hull_meV_per_atom": 89, "magnetic_order": "none"}, "notes_on_the_results": {"notes": ["Every transition is moved up by 0.57 eV, which makes the least direct gap 1.70 eV, as in HSE06. The band gap in HSE06 is 1.61 eV, and without phonons nothing is absorbed between the two. The calculated cell is nearly 4 copies of a smaller one, whose bands it folds together, so the least direct gap here may be an indirect gap of that smaller cell.", "The transition across r²SCAN+rVV10's least direct gap, at the zone-boundary point k = (0, 0, 0.5) in this cell's folded zone, is weak: its Kane energy 2|p|²/m is 0.04 eV, as a mean over polarisations. The first transition at that point whose mean Kane energy is 1 eV or more lies 1.49 eV higher.", "Direct absorption that is under 1 per μm, but can still matter in a thick piece, begins at the least direct gap of 1.70 eV.", "Some polarisation reaches 1 per μm at 2.11 eV, and at 2.51 eV all of them do, a spread of 0.40 eV. The first polarisation lies at 17° from c and the last along b, 90° apart.", "Up to 9 eV, the mean ε₂, smoothed by 0.1 eV, has a peak of 11 at 5.8 eV.", "Light of 589 nm lies above the direct gap, so the index there is the real part of a complex one, which we haven't tested and which can change fast with the wavelength. The mean index rises by 0.1841 from 656 to 486 nm, for an Abbe number of 10.0, which doesn't count, since the crystal absorbs at or near those wavelengths.", "Sunlight (AM1.5G) offers 25.2 mA/cm² above the band gap of 1.61 eV, of which a film 500 nm thick on a mirror, with no reflection at its front, absorbs 10.2 by direct transitions. With only the radiative loss of a perfect absorber with that gap, a film's efficiency would be 12.0%.", "The remaining notes are on the crystal's structure and ground state.", "The crystal's relaxation moved far from the starting structure."]}, "run_times": {"this_property": ["HSE06 single point with band energies (16 atoms, 48 k-points, bands at 6 k-points): 32 s on 16 vCPUs (AMD EPYC).", "r²SCAN+rVV10 single point with independent-particle optics (16 atoms, 48 k-points, 12-point k-mesh for the optics, 158 bands, k·p interpolation between the k-points): 89 s on 4 vCPUs (AMD EPYC).", "r²SCAN+rVV10 single point with independent-particle optics (16 atoms, 48 k-points, 1 k-point for the optics, 38 empty bands): 38 s on 4 vCPUs (AMD EPYC).", "Together these used 17 vCPU-minutes."]}}